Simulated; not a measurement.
{"formula": "CsCaCl3", "space_group": "Pm-3m", "property": "refractive index and optical absorption", "method": {"name": "r²SCAN+rVV10 by independent particles, moved to HSE06's gap, without excitons, local fields, phonons or spin–orbit coupling", "program": "dft", "known_error": "In our tests on 54 crystals with direct gaps over 1.2 eV, it missed the refractive index measured below the gap by 3% on average, while Abbe numbers were about a quarter too high, and absorption near the edge was often only half the measured."}, "notes": ["The onsets rest on HSE06's gap, which is too narrow in such halides, and leave out excitons, which lower a real edge and so take back part of that error. In our tests on five, that gap lay from 1.5 eV under the measured edge of absorption to 0.3 above it.", "The remaining notes are on the crystal's structure and ground state.", "The gap of a halide in r²SCAN+rVV10 is typically 25 to 35% too narrow, by our tests."], "structure": {"cell": {"a": 5.367}, "sites": [["Cs", "1a", 0, 0, 0], ["Ca", "1b", 0.5, 0.5, 0.5], ["Cl", "3c", 0, 0.5, 0.5]], "relaxed_in": "r²SCAN+rVV10", "starting_structure": "a calculated one from the Materials Project"}, "values": {"refractive_index_at_long_wavelengths": 1.66, "electronic_permittivity": 2.76, "refractive_index_at_589_nm": 1.68, "abbe_number": 47, "onset_of_direct_absorption_at_1_per_μm_eV": 7.08, "onset_above_band_gap_eV": 0.23, "onset_of_direct_absorption_at_10_per_μm_eV": 7.34, "direct_absorption_at_589_nm_per_μm": 0, "efficiency_of_an_ideal_solar_cell_0.5_μm_thick_by_direct_absorption_percent": 0.0}, "measured": ["Measured: refractive index 1.603 (at 589 nm)."], "ground_state": {"method": "r²SCAN+rVV10", "program": "dft", "energy_above_hull_meV_per_atom": 0, "magnetic_order": "none"}, "notes_on_the_results": {"notes": ["Every transition is moved up by 0.74 eV, which makes the least direct gap 7.07 eV, as in HSE06. The band gap in HSE06 is 6.85 eV, and without phonons nothing is absorbed between the two.", "The transition across r²SCAN+rVV10's least direct gap, at Γ, is allowed: its Kane energy 2|p|²/m is 1.11 eV, as a mean over polarisations. Several states lie at each end, and the Kane energy is summed over those at one end. Another strong transition lies only 0.06 eV higher, and isn't counted.", "Up to 14 eV, the mean ε₂, smoothed by 0.1 eV, has peaks of 4.9 at 8.3 eV, 3.7 at 9.2 eV, 4.2 at 10.3 eV and 2.3 at 11.7 eV."]}, "run_times": {"this_property": ["HSE06 single point (5 atoms, 32 k-points): 7 s on 16 vCPUs (Intel Xeon).", "r²SCAN+rVV10 single point with independent-particle optics, 2 runs (5 atoms, 108 k-points): 6 s (1 k-point for the optics, 23 empty bands) and 19 s (35 empty bands, k·p interpolation between the k-points) on 4 vCPUs (AMD EPYC).", "Together these used 3.5 vCPU-minutes."]}}